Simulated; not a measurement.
{"formula": "Li8MnO6", "space_group": "R-3", "property": "band gap", "method": {"name": "HSE06, without phonons or spin–orbit coupling", "program": "dft", "known_error": "In our tests on 44 magnetic insulators of 3d metals, HSE06 missed the measured gap, mostly an edge of absorption, by 0.7 eV on average, and was usually too wide."}, "notes": ["The least direct gap is taken within one spin.", "HSE06's band edges were sought on its k-mesh, at points where the ground state's bands lie at or near their edges, and where its own levels pointed to a narrower gap. So a place that symmetry doesn't fix is usually taken from those bands, and is only rough.", "Excitations within a partly filled d shell can absorb light far below this gap.", "Coordinates of k are in the reciprocal axes of the conventional cell.", "The remaining notes are on the crystal's structure and ground state.", "r²SCAN+U can choose the wrong magnetic order, or give one to a crystal that really has none."], "caution": "The crystal's structure or ground state is in some doubt; see the notes after the results.", "values": {"band_gap_eV": 3.71, "gap_type": "indirect", "valence_top_at": "Γ", "conduction_bottom_at": "zone-boundary point k = (0, 0.5, 1)", "least_direct_gap_eV": 4.07, "least_direct_gap_at": "near k = (0.5, −0.41, 0.78)", "sizes_of_the_largest_moments_within_atomic_spheres_μB": {"Mn": 2.72}}, "structure": {"cell": {"a": 5.301, "c": 14.654}, "sites": [["Li", "6c", 0, 0, 0.341], ["Li", "18f", 0.0182, 0.3724, 0.8828], ["Mn", "3a", 0, 0, 0], ["O", "18f", 0.0117, 0.3064, 0.0772]], "relaxed_in": "r²SCAN+U (U = 1.7 eV on Mn)", "starting_structure": "a calculated one from the Materials Project"}, "ground_state": {"method": "r²SCAN+U", "program": "dft", "energy_above_hull_meV_per_atom": 30, "band_gap_eV": 2.65, "magnetic_order": "ferromagnetic", "kind_of_order_is_decided_in_this_method": false}, "notes_on_the_results": {"notes": ["Both edges belong to the majority spin.", "The remaining notes are on the crystal's structure and ground state.", "The magnetic order is undecided, since the lowest states are too close to rank with confidence.", "The gap depends on the order: in r²SCAN+U and on the same k-points, another state, with opposed spins and no net moment, has a gap that is 0.08 eV wider."]}, "run_times": {"this_property": ["HSE06 single point with band energies (15 atoms, 4×4×4 k-mesh, bands at 1 k-point, spin-polarised): 23 s on 16 vCPUs (Intel Xeon)."]}}